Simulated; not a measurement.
{"formula": "Hf4FeCu", "space_group": "P4/mmm", "property": "magnetocrystalline anisotropy and orbital moments", "method": {"name": "r²SCAN with spin–orbit coupling, in the projected form, by second variation, summed by tetrahedra", "program": "dft", "known_error": "On 20 ferromagnetic metals in our tests, given their measured structures and orders, it had the measured easy direction for 16 and the anisotropy constant within a factor of two for 10, but another order can reverse its sign. r²SCAN has no unique form for spins that can tilt. On 60 random magnets with small cells, in the DFT code but with smearing, older PAW data and coarser k-meshes, the spin–orbit part in its multicollinear form, which we trust less, differed from the projected form's by a median of 21%, and had the other sign for 6. In the projected form, second variation came within 10% of self-consistent runs for 56 of the 58 of those that had both."}, "notes": ["With so heavy an element, second variation can be a third off a self-consistent result.", "The anisotropy is for 0 K, and includes the dipolar energy. We haven't tested the orbital moments against measurements.", "An element's sites are numbered as they come in the structure.", "The remaining notes are on the crystal's structure and ground state.", "r²SCAN puts the magnetic metals Cr, Fe and Co too low in energy beside many of their compounds, so one that has been made can seem unstable, most of all where that element is among its competing phases.", "r²SCAN can give a metal moments that are too large, or that the real one lacks, and can choose the wrong order."], "caution": "The crystal's structure or ground state is in some doubt; see the notes after the results.", "structure": {"cell": {"a": 3.179, "c": 10.767}, "sites": [["Hf", "2g", 0, 0, 0.3401], ["Hf", "2h", 0.5, 0.5, 0.144], ["Fe", "1a", 0, 0, 0], ["Cu", "1d", 0.5, 0.5, 0.5]], "relaxed_in": "r²SCAN", "starting_structure": "a calculated one from the Alexandria database"}, "values": {"anisotropy_constant_MJ_per_m3": 2.8, "anisotropy_energy_meV_per_magnetic_atom": 1.9, "easy_axis": "c", "direction_is_clear_of_the_k_point_error": true, "orbital_moments_μB": {"spins along c": {"Hf1": -0.012, "Hf2": -0.025, "Fe": 0.007}, "spins along a": {"Hf1": -0.011, "Hf2": -0.025, "Fe": 0.019}}}, "ground_state": {"method": "r²SCAN", "program": "dft", "energy_above_hull_meV_per_atom": 70, "magnetic_order": "antiferromagnetic", "kind_of_order_is_decided_in_this_method": false}, "notes_on_the_results": {"notes": ["In the calculated order, spins are parallel out to 10.05 Å, and opposed in all of the Fe–Fe pairs at 10.77 Å and in all at 11.23 Å. The real crystal's pattern can be another.", "Spin–orbit coupling is added to the collinear state by second variation. In r²SCAN the spin moments within atomic spheres are Hf1 ±0.03, Hf2 ±0.14, Fe ±1.38 μB.", "The easy axis is c. Spins at right angles to it, along a, cost 1.90 meV per magnetic atom more, so K = 2.80 MJ/m³, to within about 0.31 from the k-points and how they are summed.", "In meV per magnetic atom, the energy along a less that along c is made of +1.48 from spin–orbit coupling in second variation with smearing, +0.43 from removing the smearing and −0.01 from the dipolar fields between the atoms (without a sample's shape). Half the change in each element's spin–orbit energy is Hf +1.33, Fe +0.08, Cu −0.03. That splits what two elements cause together equally between them, and would add up to the first part if second order were exact.", "Orbital moments are means over a site's atoms, projected on orthogonalised (Löwdin) atomic orbitals, in second variation, and positive where parallel to the atom's spin.", "The dipolar part is summed over the spin density of the run without spin–orbit coupling. It leaves out each atom's field on itself, taking an atom to be all the points that lie nearest to it.", "In its projected form, r²SCAN sees the spin density only along the direction that is being tested, so a tilt of the spins away from that direction has no exchange field.", "The finest k-mesh has 5,292 points. The directions' energies are summed on it by tetrahedra, which have no smearing but converge more slowly with the k-mesh. The density, the spin and orbital moments and the elements' shares have a Gaussian smearing of 0.1 eV. The PAW data and the cutoff, of 561 eV, are the defaults of the DFT code.", "The remaining notes are on the crystal's structure and ground state.", "The magnetic order is undecided, since the lowest states are too close to rank with confidence."]}, "run_times": {"this_property": ["r²SCAN single point (12 atoms, 196 k-points, spin-polarised): 2.1 min on 8 vCPUs (Intel Xeon).", "NumPy and SciPy, dipolar sum over the spin density: 12 s on 8 vCPUs (Intel Xeon).", "r²SCAN single point with force-theorem magnetic anisotropy, continued from the converged state, 3 runs (12 atoms, 196 k-points, spin-polarised): from 4.1 min to 27 min (5,292-point k-mesh for the non-self-consistent bands) on 8 vCPUs (Intel Xeon), summing to 42 min.", "Together these used 5.9 vCPU-hours."]}}